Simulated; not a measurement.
{"formula": "Tl5ICl8", "space_group": "I-4", "property": "orbital make-up of the electronic states", "method": {"name": "r²SCAN+rVV10, with Löwdin's projections of the states", "program": "our DFT code", "known_error": "In our tests on 61 crystals, our DFT code and VASP agreed within 0.05 eV on a centre and 1 point on a share nine times in ten, but another choice of orbitals often changes a share by 10 to 60% of itself, and typically moves a centre by 0.1 eV, or by 0.3 for an early metal's d and 0.7 for a metal's p."}, "notes": ["Our DFT code projects the states on free atoms' orbitals, made orthogonal by Löwdin's method, and our own script averages over energy, so counts and shares are approximate.", "A shell's centre is the mean energy of the middle 80% of its filled states, over all its element's atoms, and its marks are the means around their 10% and 90% points. Its count includes its share of the bonds, so a formally empty shell has one too.", "Energies are from the valence-band top, and states are counted down to −17 eV. A shell may have gaps between its marks, so its centre is a mean and needn't be a level. Weight in a distant band can pull a mark far out, and the centre too.", "The shares of the highest filled and the lowest empty state are means over any states that are degenerate with them. Those within 0.3 eV can differ, since a flatter band nearby can outweigh that state.", "The rest of the states lies in shells that aren't named, such as most elements' outer s, or in no orbital, as between the atoms.", "These states are calculated without spin–orbit coupling, which would split I 5p and Tl 6p.", "The remaining notes are on the crystal's structure and ground state.", "The gap of a halide in r²SCAN+rVV10 is typically 25 to 35% too narrow, by our tests.", "With spin–orbit coupling a gap in r²SCAN+rVV10 is usually too narrow, so it needn't be nearer the real one than the gap without."], "values": {"filled_shells": {"Tl 6s": {"electrons_per_atom": 1.9, "centre_eV": -3.22, "lower_mark_eV": -4.9, "upper_mark_eV": -0.4}, "Tl 6p": {"electrons_per_atom": 0.8, "centre_eV": null, "lower_mark_eV": null, "upper_mark_eV": -0.9}, "I 5p": {"electrons_per_atom": 3.9, "centre_eV": null, "lower_mark_eV": null, "upper_mark_eV": -1.2}, "Cl 3p": {"electrons_per_atom": 5.4, "centre_eV": -2.25, "lower_mark_eV": -4.7, "upper_mark_eV": -0.8}}, "shares_within_0.3_eV_of_the_valence_band_top_percent": {"Cl 3p": 59, "Tl 6s": 34, "Tl 6p": 4, "I 5p": 1, "the rest": 1}, "shares_within_0.3_eV_of_the_conduction_band_bottom_percent": {"I 5p": 45, "Cl 3p": 41, "Tl 6p": 6, "Tl 6s": 1, "the rest": 6}, "shares_of_the_highest_filled_state_percent": {"Cl 3p": 62, "Tl 6s": 33, "Tl 6p": 3, "the rest": 1}, "shares_of_the_lowest_empty_state_percent": {"I 5p": 43, "Cl 3p": 38, "Tl 6p": 11, "the rest": 8}}, "structure": {"cell": {"a": 9.084, "c": 10.107}, "sites": [["Tl", "2a", 0, 0, 0], ["Tl", "8g", 0.102, 0.2621, 0.6032], ["I", "2c", 0, 0.5, 0.25], ["Cl", "8g", 0.0604, 0.2283, 0.2551], ["Cl", "8g", 0.0741, 0.3108, 0.8973]], "relaxed_in": "r²SCAN+rVV10", "starting_structure": "a calculated one from the Alexandria database"}, "ground_state": {"method": "r²SCAN+rVV10", "program": "our DFT code", "energy_above_hull_meV_per_atom": 77, "magnetic_order": "none"}, "notes_on_the_results": {"notes": ["Part of Tl 6p lies far down, among the s bands, which pull its lower mark down to −14.5 eV, and can pull its centre too, which comes out at −4.68 eV, so neither is given as a value.", "Part of I 5p lies far down, among the s bands, which pull its lower mark down to −9.4 eV, and can pull its centre too, which comes out at −4.54 eV, so neither is given as a value."]}, "run_times": {"this_property": ["Our DFT code, r²SCAN+rVV10 single point with density of states (14 atoms, 4×4×4 k-mesh, 9×9×9 k-mesh for the density of states): 78 s on 16 vCPUs (Intel Xeon)."]}}